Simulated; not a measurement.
{"formula": "Cs2AgBiBr6", "space_group": "Fm-3m", "property": "relaxed structure and ground state", "method": {"name": "B3LYP", "program": "dft", "in_general": "The crystal is relaxed with density functional theory in a plane-wave PAW code, using B3LYP, a hybrid functional that was fitted to molecules, with a fifth of exact exchange, with spin. DFT starts from a learned potential's guess (PET-MAD or PET-OMat) where that lies near the starting structure, and from the starting structure too where the guess goes far. A few collinear magnetic orders are tried wherever a moment survives, and the relaxation keeps the starting symmetry unless such an order lowers it. All this is at 0 K, for perfectly ordered crystals, without zero-point energy, spin–orbit coupling, a Hubbard U or long-range dispersion forces. Here r²SCAN relaxes each crystal first and searches its magnetic orders. B3LYP then relaxes it again on a coarser k-mesh, and its energy is corrected to the usual mesh by the change that r²SCAN shows between the two. In HSE06, where we tested it, that leaves an error of about 2 meV per atom in an insulator, and up to 20 in a metal. Where both functionals give a crystal no moments and a gap of over 0.15 eV, and r²SCAN shows that the coarser mesh displaces its structure, that is corrected in the same way.", "caveats": ["Spin–orbit coupling, which is left out, may narrow this gap. In our tests on 266 insulators with bismuth, pooled over methods from PBE and r²SCAN to hybrids and G₀W₀, it took 0.45 eV off the gap in the median, and up to 1.7."]}, "values": {"volume_Å3_per_atom": 39.49, "density_g_per_cm3": 4.47, "formation_energy_eV_per_atom": -1.277, "band_gap_eV": 2.62, "least_direct_gap_eV": 3.54, "magnetic_order": "none"}, "structure": {"cell": {"a": 11.646}, "sites": [["Cs", "8c", 0.25, 0.25, 0.25], ["Ag", "4a", 0, 0, 0], ["Bi", "4b", 0.5, 0.5, 0.5], ["Br", "24e", 0.2514, 0, 0]], "relaxed_in": "B3LYP", "starting_structure": "a calculated one from the Materials Project", "before_relaxation": {"space_group": "Fm-3m", "cell": {"a": 11.488}, "sites": [["Cs", "8c", 0.25, 0.25, 0.25], ["Ag", "4a", 0, 0, 0], ["Bi", "4b", 0.5, 0.5, 0.5], ["Br", "24e", 0.2492, 0, 0]]}}, "notes_on_the_results": {"notes": ["Relaxed Cs₂AgBiBr₆: space group Fm-3m, 10 atoms in the primitive cell, 39.49 Å³ per atom, 4.47 g/cm³", "Neighbours: Cs has 12 Br at 4.12 Å [CsBr₁₂ cuboctahedron]. Ag has 6 Br at 2.93 Å [AgBr₆ octahedron]. Bi has 6 Br at 2.90 Å [BiBr₆ octahedron]. Br has 1 Bi at 2.90 Å, 1 Ag at 2.93 Å (Bi–Br–Ag 180°) and 4 Cs at 4.12 Å.", "Formation energy: −1.277 eV per atom, from bcc Cs (space group Im-3m), fcc Ag (space group Fm-3m), rhombohedral Bi (space group R-3m) and solid Br₂ (space group Cmce).", "Magnetism: no moments.", "r²SCAN had relaxed the crystal to 36.50 Å³ per atom.", "Band gap (B3LYP): 2.62 eV, indirect, from X to L. The least direct gap is 3.54 eV, at a point near k = (0.67, 0.53, 0.29). Spin–orbit coupling, which is left out, may narrow this gap. In our tests on 266 insulators with bismuth, pooled over methods from PBE and r²SCAN to hybrids and G₀W₀, it took 0.45 eV off the gap in the median, and up to 1.7. On this structure r²SCAN's gap is 1.83 eV, and its least direct gap is 2.70 eV. Here k is in the reciprocal axes of the conventional cell."]}, "run_times": {"this_calculation": ["r²SCAN single point, 3 runs (10 atoms): from 7 s (16 k-points) to 14 s (3×3×3 k-mesh, spin-polarised) on 4 vCPUs (Intel Xeon), summing to 31 s.", "r²SCAN relaxation, 2 runs (10 atoms): 16 s (3×3×3 k-mesh, 4 steps) and 23 s (5×5×5 k-mesh, 2 steps) on 4 vCPUs (Intel Xeon).", "B3LYP relaxation (10 atoms, 16 k-points, 5 steps): 4.7 min on 16 vCPUs (Intel Xeon).", "r²SCAN single point with band energies, 3 runs (10 atoms, 3×3×3 k-mesh): from 23 s (bands at 30 k-points) to 46 s (bands at 31 k-points) on 4 vCPUs (Intel Xeon), summing to 96 s.", "B3LYP single point with band energies (10 atoms, 3×3×3 k-mesh, bands at 3 k-points): 2.3 min on 16 vCPUs (Intel Xeon).", "Together these used 2.1 vCPU-hours."]}}